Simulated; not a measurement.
{"formula": "Sc8AuGa2", "space_group": "C2/m", "property": "vacancy", "of": {"defect": "Sc vacancy", "charge": 0}, "method": {"name": "r²SCAN supercell, relaxed in a fixed cell", "program": "dft", "known_error": "In 25 pure metals the vacancy's energy was 0.3 eV from the measured one on average and up to 1.1 eV off; no alloy or metallic compound was checked, and of magnetic compounds only two oxides, whose O vacancies were 0.3 and 0.9 eV too high."}, "notes": ["An element's sites are numbered in the order in which the structure lists them.", "The values leave out spin–orbit coupling."], "caution": "The crystal's structure or ground state is in some doubt; see the notes after the results.", "values": {"formation_energy_with_its_atom_put_in_its_element_eV": null, "element_as": null, "change_of_net_moment_muB": null}, "structure": {"cell": {"a": 17.231, "b": 4.607, "c": 6.292, "beta": 104.27}, "sites": [["Sc", "4i", 0.0933, 0, 0.4681], ["Sc", "4i", 0.16, 0, 0.9784], ["Sc", "4i", 0.2893, 0, 0.6822], ["Sc", "4i", 0.4762, 0, 0.2305], ["Au", "2a", 0, 0, 0], ["Ga", "4i", 0.3161, 0, 0.2613]], "relaxed_in": "r²SCAN", "starting_structure": "a calculated one from the Alexandria database"}, "ground_state": {"method": "r²SCAN", "program": "dft", "energy_above_hull_meV_per_atom": 96, "magnetic_order": "antiferromagnetic"}, "notes_on_the_results": {"notes": ["Its energy isn't settled. Of the 68 atoms over 5.0 Å away, it moves 7 by more than the 0.5 Å that is allowed. The largest such move is Au's 1.36 Å, so the supercell may be too small for it, or the crystal unstable. The crystal itself has a lower form, into which the defect lets it relax. With the atom put back, the supercell of 88 atoms relaxes to 3 meV per atom under the crystal, or 0.28 eV in all. There Au has moved furthest, by 0.63 Å, and to within 0.1 Å the space group is Cm. In a metal, so small a gain may come from the sampling of k-points. It changes the moments of atoms over 5.0 Å away by up to 0.3 μB, so the supercell has left the crystal's magnetic state. In a supercell of 88 atoms that repeats every 11.2 Å, the calculation gave 0.04 eV for the vacancy on Sc2, against hcp Sc (space group P6_3/mmc, ferromagnetic in r²SCAN, unlike the real metal; the moments lower that metal by about 40 meV per Sc atom). The vacancy is set against the supercell relaxed without it, which lies 0.28 eV under the undistorted crystal. The cell's net moment changed by 4.44 μB. A lone vacancy's energy in this crystal may be very different, so nothing here counts as a value. A learned potential (PET-OMat) gave DFT its first guess.", "The remaining notes are on the crystal's structure and ground state.", "DFT often gives a metal weak moments that the real one lacks, so this one's may not be real."]}, "run_times": {"this_property": ["The learned potential PET-OMat, relaxations of a supercell with a vacancy (87 atoms, 4 defect positions): 1.7 min on 16 vCPUs (AMD EPYC).", "r²SCAN relaxation in a fixed cell, 11 runs (12 k-points, spin-polarised): from 9.3 min (87 atoms, 9 steps) to 68 min (87 atoms, 21 steps) on 16 vCPUs, summing to 4.5 h.", "r²SCAN single point, 12 runs (spin-polarised): from 32 s (22 atoms, 48 k-points) to 26 min (87 atoms, 96 k-points) on 16 vCPUs, summing to 1.9 h.", "r²SCAN single point (87 atoms, 96 k-points, spin-polarised): 49 min on 32 vCPUs (Intel Xeon).", "Together these used 129 vCPU-hours.", "Its runs, timed or not, include those on the perfect crystal, but not any shared ones behind its element's energy."]}}